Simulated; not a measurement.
{"material": "YIn on H-terminated diamond(001)", "family": "contacts to diamond", "design": {"semiconductor": "diamond", "face": "(001)", "contact": "YIn", "termination": "H"}, "name": "YIn on H-terminated diamond(001)", "semiconductor": "diamond", "semiconductor_face": "(001)", "contact": "YIn", "contact_structure": "relaxed from COD 1539397", "contact_space_group": "Pm-3m", "spin": "none, so any magnetic order is left out", "terminating_element": "H", "segregated_element": null, "method": "Periodic cells of alternating semiconductor and contact, each with two interfaces and its own orientation of the contact, which takes the strain. The learned potential PET-MAD chose each cell's endings and arrangement. Our DFT code then relaxed all but the semiconductor's middle in r²SCAN (PAW, 480 eV). A barrier joins r²SCAN's Fermi level to the bulk's HSE06 band edges through the electrostatic potential in that middle, with spin–orbit coupling in the valence edge. It and the interface energy are means of the cell's two interfaces. The interface energy is against the bulk semiconductor and the strained contact, whose strain energy is the learned potential's, at the chemical potentials given, which are in the middle of any range that is left free, and against the pure element for any added atoms. That with no reservoir has each cell at the potentials that favour it least, of those that the two crystals allow. A relaxation has settled once its forces are under 0.12 eV/Å and the next step promises under 0.03 eV, or once they are under 0.35 eV/Å and two steps have gained under 0.03 eV.", "check_against_measurements": {"summary": "This method failed its comparison with measurements on such contacts. Against published hole barriers of 38 contacts on bare or terminated diamond, it was 0.62 eV off (root mean square), and 0.31 eV too high on average. The difference between two contacts or terminations was 0.66 eV off, which ties with the 0.67 eV of predicting none. Compounds and interface energies are unchecked. That comparison came before terminated faces were made to keep their order, and a rerun of most of those cases was no better. The calculated gap is 5.30 eV, against a measured 5.47 (as quoted by Baumann and Nemanich, Journal of Applied Physics 83, 2072, 1998). So these values are this method's, and aren't known to be a real contact's.", "properties": {}}, "notes": ["every interface is clean and at 0 K; the search lets the outer 3 to 4 Å of each crystal mix, which for a reactive metal can take up most or all of the contact, as that may be only 11 Å thick", "the search is short and can miss the lowest arrangement, and the barriers have no image lowering or band bending", "the k-mesh is shifted to leave out the zone's centre, so states at a band's very edge aren't sampled; a negative barrier means that the Fermi level lies in the band, and its size is rough", "VASP supplied the band edges' small steps from the k-mesh to the true extrema, and the spin–orbit shift", "each face has one terminating atom for each of its outer atoms, and the search favoured arrangements that keep that layer on it under the contact"], "caution": "Some of these results are doubtful; see the notes after them.", "electron_barrier_eV": 4.42, "hole_barrier_eV": 0.88, "hse06_band_gap_eV": 5.3, "interface_energy_J_per_m2": 1.11, "interface_energy_with_no_reservoir_J_per_m2": 1.31, "values_are": "means over the cells", "cells_without_a_result": 0, "barrier_standard_error_eV": 0.32, "barrier_standard_error_is": "from these cells' scatter", "chemical_potentials_against_the_elements_eV": {"C": 0.0, "Y": -0.62, "In": -0.62}, "cells": [{"contact_face": "(110)", "contact_strains_percent": [0.6, -5.1], "area_angstrom2": 38.0, "formula": "C132H12In12Y12", "electron_barrier_eV": 4.1, "hole_barrier_eV": 1.2, "interface_energy_J_per_m2": 0.98, "k_mesh": [6, 4, 1], "largest_force_eV_per_angstrom": 0.169, "relaxation_settled": true, "thickest_mixed_layer_angstrom": 0.0, "contact_atoms": 24, "contact_atoms_over_3.6_angstrom_from_the_semiconductors": 24, "structure_from_the_learned_potential": {"lattice_angstrom": [[5.035, 0.0, 0.0], [0.0, 7.553, 0.0], [2.127, 0.818, 40.526]], "species": ["In", "In", "Y", "Y", "Y", "Y", "In", "In", "H", "H", "H", "H", "H", "H", "C", "C", "C", "C", "C", "C", "C", "C", "C", "C", "C", "C", "C", "C", "C", "C", "C", "C", "C", "C", "C", "C", "C", "C", "C", "C", "C", "C", "C", "C", "C", "C", "C", "C", "C", "C", "C", "C", "C", "C", "C", "C", "C", "C", "C", "C", "C", "C", "C", "C", "C", "C", "C", "C", "C", "C", "C", "C", "C", "C", "C", "C", "C", "C", "C", "C", "C", "C", "C", "C", "C", "C", "C", "C", "C", "C", "C", "C", "C", "C", "C", "C", "C", "C", "C", "C", "C", "C", "C", "C", "C", "C", "C", "C", "C", "C", "C", "C", "C", "C", "C", "C", "C", "C", "C", "C", "C", "C", "C", "C", "C", "C", "C", "C", "C", "C", "C", "C", "C", "C", "C", "C", "C", "C", "C", "C", "C", "C", "C", "C", "C", "C", "H", "H", "H", "H", "H", "H", "In", "Y", "In", "Y", "Y", "In", "In", "Y", "In", "In", "Y", "Y", "In", "In", "Y", "Y"], "cartesian_positions_angstrom": [[0.107, 4.618, -15.607], [0.106, 0.826, -15.61], [2.617, 6.496, -15.894], [2.617, 2.726, -15.872], [-0.004, 6.497, -12.941], [-0.002, 2.722, -12.964], [2.503, 4.624, -13.082], [2.502, 0.818, -13.111], [1.249, 3.789, -9.826], [3.794, 1.257, -9.823], [1.24, 1.255, -9.827], [1.26, 6.302, -9.834], [3.791, 3.797, -9.832], [3.777, 6.295, -9.828], [0.806, 3.788, -8.824], [4.233, 1.264, -8.82], [0.809, 6.298, -8.833], [4.225, 3.785, -8.826], [0.809, 1.265, -8.82], [4.226, 6.3, -8.827], [1.167, 5.043, -8.013], [1.167, 2.528, -8.013], [1.162, 7.557, -8.017], [3.874, 5.04, -8.014], [3.875, 2.526, -8.015], [3.867, 0.006, -8.017], [2.52, 5.039, -7.203], [2.522, 2.524, -7.201], [2.512, 7.559, -7.206], [0.004, 5.041, -7.024], [-0.004, 0.005, -7.026], [0.004, 2.525, -7.022], [2.524, 3.779, -6.274], [2.521, 1.266, -6.278], [2.518, 6.301, -6.28], [0.001, 6.298, -6.174], [5.036, 3.784, -6.173], [0.003, 1.266, -6.175], [3.768, 3.782, -5.335], [1.274, 1.264, -5.335], [3.765, 1.261, -5.336], [1.275, 6.295, -5.337], [1.273, 3.782, -5.343], [3.761, 6.298, -5.34], [3.762, 5.041, -4.449], [1.274, 0.002, -4.45], [3.764, 2.523, -4.45], [1.274, 5.035, -4.45], [3.763, 0.002, -4.449], [1.272, 2.528, -4.45], [2.518, 0.0, -3.561], [2.518, 2.518, -3.561], [2.518, 5.036, -3.561], [0.0, 0.0, -3.561], [0.0, 2.518, -3.561], [0.0, 5.036, -3.561], [2.518, 1.259, -2.67], [2.518, 3.777, -2.67], [2.518, 6.294, -2.67], [0.0, 1.259, -2.67], [0.0, 3.777, -2.67], [5.036, 6.294, -2.67], [3.777, 6.294, -1.78], [3.777, 1.259, -1.78], [3.777, 3.777, -1.78], [1.259, 6.294, -1.78], [1.259, 1.259, -1.78], [1.259, 3.777, -1.78], [3.777, 7.553, -0.89], [3.777, 2.518, -0.89], [3.777, 5.036, -0.89], [1.259, 7.553, -0.89], [1.259, 2.518, -0.89], [1.259, 5.036, -0.89], [0.0, 5.036, 0.0], [0.0, 0.0, 0.0], [0.0, 2.518, 0.0], [2.518, 5.036, 0.0], [2.518, 0.0, 0.0], [2.518, 2.518, 0.0], [0.0, 6.294, 0.89], [0.0, 1.259, 0.89], [0.0, 3.777, 0.89], [2.518, 6.294, 0.89], [2.518, 1.259, 0.89], [2.518, 3.777, 0.89], [1.259, 3.777, 1.78], [1.259, 6.294, 1.78], [1.259, 1.259, 1.78], [3.777, 3.777, 1.78], [3.777, 6.294, 1.78], [3.777, 1.259, 1.78], [1.259, 5.036, 2.67], [1.259, 7.553, 2.67], [1.259, 2.518, 2.67], [3.777, 5.036, 2.67], [3.777, 7.553, 2.67], [3.777, 2.518, 2.67], [2.518, 2.518, 3.561], [2.518, 5.036, 3.561], [2.518, 0.0, 3.561], [5.036, 2.518, 3.561], [5.036, 5.036, 3.561], [5.036, 0.0, 3.561], [2.519, 3.777, 4.444], [2.522, 1.257, 4.445], [2.519, 6.294, 4.448], [0.002, 1.258, 4.455], [0.005, 6.294, 4.455], [5.04, 3.78, 4.458], [1.275, 1.258, 5.335], [1.275, 6.297, 5.345], [3.763, 3.777, 5.339], [1.276, 3.776, 5.341], [3.765, 1.258, 5.339], [3.766, 6.294, 5.339], [1.278, 2.517, 6.225], [1.277, 7.556, 6.228], [1.276, 5.035, 6.226], [3.762, 5.036, 6.226], [3.763, 2.515, 6.227], [3.763, -0.001, 6.225], [0.004, 2.516, 7.068], [0.002, 7.552, 7.066], [5.036, 5.031, 7.064], [2.519, 5.035, 7.172], [2.52, -0.002, 7.17], [2.518, 2.514, 7.17], [0.001, 1.256, 7.918], [5.039, 6.292, 7.918], [0.0, 3.775, 7.919], [2.518, 6.294, 8.095], [2.519, 3.775, 8.092], [2.522, 1.256, 8.094], [3.873, 1.255, 8.908], [1.169, 6.292, 8.909], [3.868, 3.771, 8.907], [3.869, 6.288, 8.907], [1.17, 3.774, 8.907], [1.17, 1.255, 8.91], [4.225, 7.546, 9.714], [0.808, 7.549, 9.718], [4.23, 2.514, 9.711], [0.807, 5.031, 9.715], [4.225, 5.029, 9.718], [0.816, 2.516, 9.715], [3.792, 2.517, 10.716], [3.781, -0.01, 10.718], [1.25, 7.556, 10.722], [3.778, 5.027, 10.716], [1.24, 5.029, 10.721], [1.25, 2.516, 10.722], [2.532, 1.623, 13.987], [5.024, 3.523, 13.853], [2.532, 5.426, 14.01], [5.026, 7.299, 13.846], [2.182, 3.524, 16.771], [4.681, 1.636, 16.487], [4.681, 5.42, 16.492], [2.181, 7.307, 16.791], [2.156, 1.655, 19.534], [2.156, 5.418, 19.533], [4.687, 3.538, 19.24], [4.687, 7.316, 19.25], [4.752, 1.655, 21.891], [4.752, 5.42, 21.888], [2.23, 3.536, 22.189], [2.229, 7.312, 22.172]]}, "structure_relaxed_in_r2scan": {"lattice_angstrom": [[5.035, 0.0, 0.0], [0.0, 7.553, 0.0], [2.162, 0.802, 40.514]], "species": ["In", "In", "Y", "Y", "Y", "Y", "In", "In", "H", "H", "H", "H", "H", "H", "C", "C", "C", "C", "C", "C", "C", "C", "C", "C", "C", "C", "C", "C", "C", "C", "C", "C", "C", "C", "C", "C", "C", "C", "C", "C", "C", "C", "C", "C", "C", "C", "C", "C", "C", "C", "C", "C", "C", "C", "C", "C", "C", "C", "C", "C", "C", "C", "C", "C", "C", "C", "C", "C", "C", "C", "C", "C", "C", "C", "C", "C", "C", "C", "C", "C", "C", "C", "C", "C", "C", "C", "C", "C", "C", "C", "C", "C", "C", "C", "C", "C", "C", "C", "C", "C", "C", "C", "C", "C", "C", "C", "C", "C", "C", "C", "C", "C", "C", "C", "C", "C", "C", "C", "C", "C", "C", "C", "C", "C", "C", "C", "C", "C", "C", "C", "C", "C", "C", "C", "C", "C", "C", "C", "C", "C", "C", "C", "C", "C", "C", "C", "H", "H", "H", "H", "H", "H", "In", "Y", "In", "Y", "Y", "In", "In", "Y", "In", "In", "Y", "Y", "In", "In", "Y", "Y"], "cartesian_positions_angstrom": [[0.02, 4.634, -15.6], [0.021, 0.832, -15.602], [2.546, 6.507, -15.922], [2.546, 2.736, -15.904], [0.029, 6.507, -12.894], [0.028, 2.734, -12.942], [2.543, 4.631, -13.198], [2.543, 0.833, -13.208], [1.255, 3.78, -9.828], [3.786, 1.257, -9.838], [1.251, 1.258, -9.834], [1.258, 6.293, -9.832], [3.789, 3.782, -9.831], [3.778, 6.292, -9.833], [0.811, 3.775, -8.826], [4.222, 1.26, -8.833], [0.81, 6.298, -8.829], [4.224, 3.776, -8.825], [0.81, 1.258, -8.83], [4.223, 6.294, -8.83], [1.167, 5.038, -8.022], [1.168, 2.516, -8.019], [1.172, 7.555, -8.018], [3.864, 5.036, -8.019], [3.866, 2.516, -8.019], [3.868, 0.001, -8.021], [2.514, 5.035, -7.212], [2.517, 2.513, -7.213], [2.521, 7.552, -7.211], [-0.002, 5.038, -7.028], [0.001, 0.003, -7.028], [-0.002, 2.518, -7.029], [2.518, 3.774, -6.286], [2.517, 1.256, -6.283], [2.518, 6.293, -6.284], [-0.001, 6.297, -6.177], [5.036, 3.777, -6.178], [0.001, 1.261, -6.175], [3.764, 3.776, -5.34], [1.272, 1.26, -5.34], [3.763, 1.26, -5.34], [1.271, 6.297, -5.341], [1.271, 3.778, -5.34], [3.763, 6.296, -5.34], [3.764, 5.036, -4.451], [1.272, 0.002, -4.45], [3.762, 2.517, -4.449], [1.272, 5.037, -4.451], [3.763, 0.001, -4.45], [1.273, 2.518, -4.45], [2.518, 0.0, -3.561], [2.518, 2.518, -3.561], [2.518, 5.036, -3.561], [0.0, 0.0, -3.561], [0.0, 2.518, -3.561], [0.0, 5.036, -3.561], [2.518, 1.259, -2.67], [2.518, 3.777, -2.67], [2.518, 6.294, -2.67], [0.0, 1.259, -2.67], [0.0, 3.777, -2.67], [5.036, 6.294, -2.67], [3.777, 6.294, -1.78], [3.777, 1.259, -1.78], [3.777, 3.777, -1.78], [1.259, 6.294, -1.78], [1.259, 1.259, -1.78], [1.259, 3.777, -1.78], [3.777, 7.553, -0.89], [3.777, 2.518, -0.89], [3.777, 5.036, -0.89], [1.259, 7.553, -0.89], [1.259, 2.518, -0.89], [1.259, 5.036, -0.89], [0.0, 5.036, 0.0], [0.0, 0.0, 0.0], [0.0, 2.518, 0.0], [2.518, 5.036, 0.0], [2.518, 0.0, 0.0], [2.518, 2.518, 0.0], [0.0, 6.294, 0.89], [0.0, 1.259, 0.89], [0.0, 3.777, 0.89], [2.518, 6.294, 0.89], [2.518, 1.259, 0.89], [2.518, 3.777, 0.89], [1.259, 3.777, 1.78], [1.259, 6.294, 1.78], [1.259, 1.259, 1.78], [3.777, 3.777, 1.78], [3.777, 6.294, 1.78], [3.777, 1.259, 1.78], [1.259, 5.036, 2.67], [1.259, 7.553, 2.67], [1.259, 2.518, 2.67], [3.777, 5.036, 2.67], [3.777, 7.553, 2.67], [3.777, 2.518, 2.67], [2.518, 2.518, 3.561], [2.518, 5.036, 3.561], [2.518, 0.0, 3.561], [5.036, 2.518, 3.561], [5.036, 5.036, 3.561], [5.036, 0.0, 3.561], [2.518, 3.776, 4.446], [2.518, 1.259, 4.445], [2.516, 6.294, 4.446], [-0.0, 1.259, 4.454], [-0.001, 6.294, 4.454], [5.037, 3.776, 4.454], [1.273, 1.258, 5.339], [1.27, 6.295, 5.34], [3.764, 3.778, 5.339], [1.273, 3.776, 5.34], [3.763, 1.258, 5.339], [3.762, 6.294, 5.339], [1.274, 2.517, 6.231], [1.272, 7.553, 6.232], [1.272, 5.035, 6.23], [3.764, 5.036, 6.23], [3.767, 2.517, 6.23], [3.763, -0.0, 6.229], [0.003, 2.518, 7.07], [-0.001, 7.555, 7.068], [5.035, 5.036, 7.069], [2.518, 5.036, 7.175], [2.519, 0.003, 7.175], [2.52, 2.521, 7.173], [0.001, 1.258, 7.922], [5.034, 6.296, 7.921], [0.002, 3.777, 7.922], [2.519, 6.296, 8.1], [2.517, 3.778, 8.102], [2.517, 1.262, 8.102], [3.864, 1.258, 8.908], [1.171, 6.293, 8.908], [3.865, 3.776, 8.909], [3.865, 6.293, 8.911], [1.171, 3.778, 8.912], [1.17, 1.26, 8.914], [4.223, 7.554, 9.72], [0.812, 7.55, 9.721], [4.222, 2.515, 9.718], [0.809, 5.037, 9.717], [4.223, 5.034, 9.72], [0.812, 2.52, 9.722], [3.783, 2.511, 10.724], [3.776, 0.003, 10.724], [1.258, 7.557, 10.724], [3.783, 5.038, 10.724], [1.241, 5.04, 10.724], [1.25, 2.51, 10.727], [2.398, 1.629, 14.074], [4.898, 3.523, 13.799], [2.397, 5.42, 14.086], [4.9, 7.306, 13.78], [2.257, 3.526, 16.793], [4.783, 1.634, 16.475], [4.783, 5.423, 16.476], [2.257, 7.307, 16.806], [2.245, 1.654, 19.518], [2.245, 5.416, 19.516], [4.758, 3.536, 19.228], [4.757, 7.314, 19.24], [4.702, 1.653, 21.885], [4.702, 5.418, 21.882], [2.19, 3.535, 22.171], [2.191, 7.311, 22.149]]}}, {"contact_face": "(100)", "contact_strains_percent": [-5.1, -5.1], "area_angstrom2": 25.4, "formula": "C88H8In8Y6", "electron_barrier_eV": 4.74, "hole_barrier_eV": 0.56, "interface_energy_J_per_m2": 1.24, "k_mesh": [6, 6, 1], "largest_force_eV_per_angstrom": 0.253, "relaxation_settled": true, "thickest_mixed_layer_angstrom": 0.0, "contact_atoms": 14, "contact_atoms_over_3.6_angstrom_from_the_semiconductors": 14, "structure_from_the_learned_potential": {"lattice_angstrom": [[5.035, 0.0, 0.0], [0.0, 5.035, 0.0], [2.505, 1.144, 38.797]], "species": ["Y", "Y", "In", "In", "H", "H", "H", "H", "C", "C", "C", "C", "C", "C", "C", "C", "C", "C", "C", "C", "C", "C", "C", "C", "C", "C", "C", "C", "C", "C", "C", "C", "C", "C", "C", "C", "C", "C", "C", "C", "C", "C", "C", "C", "C", "C", "C", "C", "C", "C", "C", "C", "C", "C", "C", "C", "C", "C", "C", "C", "C", "C", "C", "C", "C", "C", "C", "C", "C", "C", "C", "C", "C", "C", "C", "C", "C", "C", "C", "C", "C", "C", "C", "C", "C", "C", "C", "C", "C", "C", "C", "C", "C", "C", "C", "C", "H", "H", "H", "H", "In", "In", "Y", "Y", "In", "In", "Y", "Y", "In", "In"], "cartesian_positions_angstrom": [[1.265, 2.624, -15.876], [3.785, 0.105, -15.875], [3.779, 2.621, -13.921], [1.265, 0.108, -13.923], [0.01, 1.272, -10.71], [2.522, 1.264, -10.719], [2.52, 3.751, -10.712], [0.002, 3.759, -10.715], [0.003, 1.708, -9.71], [2.523, 3.314, -9.711], [2.522, 1.701, -9.719], [5.038, 3.32, -9.716], [1.263, 3.672, -8.905], [3.778, 1.35, -8.902], [3.782, 3.673, -8.901], [1.262, 1.349, -8.905], [3.778, -0.004, -8.094], [1.258, 5.028, -8.098], [3.781, 2.512, -7.91], [1.259, 2.511, -7.913], [5.037, -0.006, -7.169], [2.515, -0.005, -7.171], [0.005, 2.513, -7.06], [2.518, 2.511, -7.062], [-0.001, 3.786, -6.225], [2.517, 3.786, -6.227], [5.037, 1.238, -6.225], [2.52, 1.236, -6.225], [3.776, 3.788, -5.337], [1.26, 3.788, -5.338], [1.261, 1.241, -5.338], [3.778, 1.242, -5.336], [3.777, 2.516, -4.455], [1.258, 2.514, -4.456], [3.776, -0.004, -4.443], [1.259, -0.004, -4.444], [2.518, 2.518, -3.561], [2.518, 0.0, -3.561], [0.0, 2.518, -3.561], [0.0, 0.0, -3.561], [2.518, 3.777, -2.67], [2.518, 1.259, -2.67], [0.0, 3.777, -2.67], [0.0, 1.259, -2.67], [3.777, 1.259, -1.78], [3.777, 3.777, -1.78], [1.259, 1.259, -1.78], [1.259, 3.777, -1.78], [3.777, 2.518, -0.89], [3.777, 5.036, -0.89], [1.259, 2.518, -0.89], [1.259, 5.036, -0.89], [0.0, 0.0, 0.0], [0.0, 2.518, 0.0], [2.518, 0.0, 0.0], [2.518, 2.518, 0.0], [0.0, 1.259, 0.89], [0.0, 3.777, 0.89], [2.518, 1.259, 0.89], [2.518, 3.777, 0.89], [1.259, 3.777, 1.78], [1.259, 1.259, 1.78], [3.777, 3.777, 1.78], [3.777, 1.259, 1.78], [1.259, 0.0, 2.67], [1.259, 2.518, 2.67], [3.777, 0.0, 2.67], [3.777, 2.518, 2.67], [2.518, 2.518, 3.561], [2.518, 0.0, 3.561], [5.036, 2.518, 3.561], [5.036, 0.0, 3.561], [2.52, 3.789, 4.448], [5.033, 1.245, 4.451], [2.517, 1.246, 4.45], [5.039, 3.79, 4.449], [1.262, 3.792, 5.337], [1.257, 1.245, 5.339], [3.779, 3.789, 5.336], [3.775, 1.243, 5.338], [1.26, 2.519, 6.175], [3.778, 2.519, 6.172], [1.257, 5.034, 6.281], [3.774, 5.032, 6.279], [2.521, 2.519, 7.025], [5.035, 2.519, 7.027], [-0.004, 0.0, 7.206], [2.516, 5.034, 7.206], [2.515, 1.355, 8.014], [5.034, 3.684, 8.017], [0.0, 1.354, 8.016], [2.518, 3.682, 8.017], [3.775, 1.713, 8.819], [1.259, 3.323, 8.82], [3.777, 3.326, 8.827], [1.258, 1.709, 8.827], [3.778, 1.275, 9.824], [1.255, 3.762, 9.825], [3.776, 3.758, 9.831], [1.266, 1.278, 9.832], [3.765, 1.252, 12.66], [1.248, 3.765, 12.661], [3.767, 3.768, 14.615], [1.249, 1.251, 14.615], [1.25, 3.771, 16.687], [3.767, 1.252, 16.687], [3.77, 3.768, 18.769], [1.253, 1.25, 18.769], [1.251, 3.77, 20.848], [3.77, 1.253, 20.847]]}, "structure_relaxed_in_r2scan": {"lattice_angstrom": [[5.035, 0.0, 0.0], [0.0, 5.035, 0.0], [2.503, 1.139, 38.553]], "species": ["Y", "Y", "In", "In", "H", "H", "H", "H", "C", "C", "C", "C", "C", "C", "C", "C", "C", "C", "C", "C", "C", "C", "C", "C", "C", "C", "C", "C", "C", "C", "C", "C", "C", "C", "C", "C", "C", "C", "C", "C", "C", "C", "C", "C", "C", "C", "C", "C", "C", "C", "C", "C", "C", "C", "C", "C", "C", "C", "C", "C", "C", "C", "C", "C", "C", "C", "C", "C", "C", "C", "C", "C", "C", "C", "C", "C", "C", "C", "C", "C", "C", "C", "C", "C", "C", "C", "C", "C", "C", "C", "C", "C", "C", "C", "C", "C", "H", "H", "H", "H", "In", "In", "Y", "Y", "In", "In", "Y", "Y", "In", "In"], "cartesian_positions_angstrom": [[1.265, 2.631, -15.686], [3.783, 0.112, -15.685], [3.783, 2.63, -13.778], [1.265, 0.113, -13.779], [0.001, 1.283, -10.724], [2.516, 1.281, -10.73], [2.515, 3.759, -10.724], [-0.002, 3.761, -10.724], [0.002, 1.711, -9.717], [2.515, 3.33, -9.717], [2.514, 1.71, -9.722], [5.034, 3.332, -9.718], [1.257, 3.694, -8.91], [3.774, 1.355, -8.916], [3.775, 3.694, -8.914], [1.259, 1.354, -8.907], [3.781, 0.008, -8.106], [1.262, 5.04, -8.097], [3.777, 2.524, -7.926], [1.258, 2.526, -7.919], [5.035, 0.008, -7.176], [2.525, 0.008, -7.177], [-0.002, 2.527, -7.07], [2.52, 2.525, -7.071], [0.004, 3.8, -6.23], [2.518, 3.798, -6.232], [5.038, 1.254, -6.231], [2.517, 1.252, -6.231], [3.778, 3.796, -5.342], [1.262, 3.794, -5.339], [1.26, 1.247, -5.34], [3.777, 1.249, -5.343], [3.776, 2.522, -4.456], [1.259, 2.52, -4.455], [3.776, 0.005, -4.446], [1.259, 0.003, -4.444], [2.518, 2.518, -3.561], [2.518, 0.0, -3.561], [0.0, 2.518, -3.561], [0.0, 0.0, -3.561], [2.518, 3.777, -2.67], [2.518, 1.259, -2.67], [0.0, 3.777, -2.67], [0.0, 1.259, -2.67], [3.777, 1.259, -1.78], [3.777, 3.777, -1.78], [1.259, 1.259, -1.78], [1.259, 3.777, -1.78], [3.777, 2.518, -0.89], [3.777, 5.036, -0.89], [1.259, 2.518, -0.89], [1.259, 5.036, -0.89], [0.0, 0.0, 0.0], [0.0, 2.518, 0.0], [2.518, 0.0, 0.0], [2.518, 2.518, 0.0], [0.0, 1.259, 0.89], [0.0, 3.777, 0.89], [2.518, 1.259, 0.89], [2.518, 3.777, 0.89], [1.259, 3.777, 1.78], [1.259, 1.259, 1.78], [3.777, 3.777, 1.78], [3.777, 1.259, 1.78], [1.259, 0.0, 2.67], [1.259, 2.518, 2.67], [3.777, 0.0, 2.67], [3.777, 2.518, 2.67], [2.518, 2.518, 3.561], [2.518, 0.0, 3.561], [5.036, 2.518, 3.561], [5.036, 0.0, 3.561], [2.516, 3.79, 4.451], [5.039, 1.245, 4.451], [2.52, 1.246, 4.451], [5.034, 3.79, 4.45], [1.257, 3.789, 5.342], [1.262, 1.242, 5.342], [3.776, 3.792, 5.341], [3.779, 1.246, 5.339], [1.257, 2.516, 6.18], [3.774, 2.519, 6.178], [1.262, 5.033, 6.289], [3.78, 5.037, 6.286], [2.516, 2.516, 7.031], [5.032, 2.516, 7.031], [0.002, -0.002, 7.214], [2.523, 5.034, 7.213], [2.518, 1.348, 8.022], [5.034, 3.684, 8.022], [0.004, 1.348, 8.022], [2.518, 3.685, 8.022], [3.779, 1.704, 8.827], [1.259, 3.326, 8.828], [3.776, 3.323, 8.83], [1.261, 1.707, 8.833], [3.78, 1.272, 9.835], [1.259, 3.759, 9.836], [3.776, 3.75, 9.837], [1.263, 1.281, 9.841], [3.768, 1.253, 12.783], [1.251, 3.767, 12.784], [3.769, 3.769, 14.684], [1.251, 1.251, 14.684], [1.251, 3.769, 16.727], [3.769, 1.252, 16.726], [3.769, 3.769, 18.774], [1.251, 1.251, 18.775], [1.251, 3.769, 20.822], [3.769, 1.252, 20.822]]}}], "notes_on_the_results": {"notes": ["at hole barriers under 0.59 eV the Fermi level is inside r²SCAN's own valence band, whose holes may hold the barrier up", "the search could add or remove atoms at the chemical potentials given, as if from a reservoir, and the interface energy includes what that gained; had the two crystals been their only source, with pure elements left over, the same cells would give 1.31 J/m², or less if those elements reacted in turn"]}, "run_times": ["structure search with the learned potential PET-MAD, 2 runs (110 to 168 atoms): 671 to 1,171 s each on 16 vCPUs (AMD EPYC, Intel Xeon).", "r²SCAN relaxation in our DFT code, 2 runs (110 to 168 atoms): 131 to 316 s each on 16 vCPUs (AMD EPYC, Intel Xeon).", "r²SCAN single point in our DFT code, 2 runs (110 to 168 atoms): 195 to 300 s each on 16 vCPUs (Intel Xeon)."]}